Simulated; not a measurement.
{"material": "amorphous Ge₂₈S₄₃Te₂₂Se₇", "nominal_atomic_percent": {"Ge": 28.0, "S": 43.0, "Se": 7.0, "Te": 22.0}, "how_its_cells_were_made": "A learned potential (a NEP) cooled 6 melts of about 100 atoms (starting temperature 1200 K) at 0.7 K/ps, under 0.3 GPa, and another, PET-MAD, annealed them. VASP, in r²SCAN+rVV10 without spin, then relaxed each glass's atoms and volume at 0 K. The melts were cooled under a load, which was chosen to bring six trial glasses near their measured densities. So fast a quench leaves more disorder than a real glass has, and the composition may really crystallise or unmix.", "cell": "Number 3 of 6. One cell's values scatter about the glass's.", "atoms_in_the_cell": {"Ge": 28, "S": 43, "Se": 7, "Te": 22}, "structure": {"method": "A learned potential's quench, last relaxed in r²SCAN+rVV10 by our DFT code.", "cubic_cell_side_angstrom": 14.485, "positions_angstrom": {"Ge": [[11.71, 0.37, 2.16], [10.81, 1.89, 8.59], [6.62, 4.22, 4.96], [1.0, 4.34, 6.39], [2.97, 1.03, 1.49], [13.28, 8.87, 13.16], [8.22, 2.12, 7.46], [11.98, 7.6, 10.17], [6.85, 7.69, 5.08], [5.48, 5.45, 10.07], [2.11, 0.78, 4.84], [7.11, 7.14, 12.77], [2.98, 12.33, 6.15], [9.33, 2.82, 2.89], [8.67, 4.9, 0.32], [2.15, 12.4, 2.88], [7.02, 7.63, 1.62], [14.37, 9.69, 2.02], [10.52, 0.72, 5.38], [12.96, 4.41, 9.55], [7.16, 3.62, 11.9], [12.59, 0.1, 13.21], [3.87, 6.23, 6.01], [13.68, 11.88, 11.13], [0.54, 6.6, 11.23], [0.91, 7.23, 4.32], [11.12, 12.19, 11.16], [14.27, 2.22, 0.72]], "S": [[6.76, 5.42, 1.35], [2.69, 5.24, 7.62], [12.75, 2.26, 13.56], [12.43, 2.3, 10.04], [10.21, 4.62, 1.87], [11.42, 8.93, 11.89], [10.88, 14.37, 11.78], [12.36, 13.37, 0.62], [8.85, 1.1, 9.39], [4.55, 4.85, 4.38], [5.6, 8.15, 3.26], [7.14, 2.7, 3.39], [1.03, 7.78, 2.15], [8.51, 3.03, 13.59], [11.42, 5.51, 10.71], [9.89, 3.61, 7.54], [2.73, 8.01, 5.34], [1.14, 0.45, 0.41], [8.38, 0.46, 5.91], [10.76, 2.79, 4.57], [14.14, 7.91, 9.66], [3.86, 13.51, 1.95], [0.27, 10.36, 12.46], [1.17, 11.33, 1.18], [0.78, 4.15, 0.7], [0.69, 13.75, 3.92], [3.02, 10.99, 4.34], [4.36, 11.37, 7.61], [8.16, 5.85, 4.92], [11.39, 13.64, 4.04], [5.68, 5.3, 12.58], [6.18, 8.57, 14.24], [0.47, 4.47, 10.56], [11.84, 0.53, 7.14], [7.73, 4.67, 10.07], [13.14, 2.02, 2.62], [2.67, 2.27, 3.34], [12.55, 9.4, 0.71], [10.31, 12.18, 9.05], [5.58, 7.31, 6.91], [14.05, 6.79, 13.24], [3.95, 14.25, 5.57], [0.97, 5.0, 4.24]], "Se": [[9.34, 6.62, 13.37], [9.51, 0.94, 1.49], [14.48, 13.93, 11.95], [9.19, 8.43, 2.21], [13.51, 10.42, 4.08], [6.13, 3.13, 7.06], [2.83, 7.02, 11.5]], "Te": [[9.32, 11.14, 12.74], [0.8, 1.77, 6.8], [3.89, 3.07, 10.38], [1.01, 11.36, 9.32], [7.93, 13.54, 13.09], [3.73, 13.17, 11.31], [10.54, 8.25, 8.15], [3.31, 8.52, 9.47], [5.07, 13.34, 8.95], [0.49, 12.73, 6.94], [8.85, 10.89, 1.89], [2.34, 3.59, 13.19], [7.28, 11.52, 4.13], [13.07, 5.1, 7.04], [5.2, 9.9, 10.88], [7.35, 8.22, 10.47], [5.84, 1.42, 11.36], [13.18, 8.18, 5.31], [8.29, 9.74, 5.85], [4.42, 2.8, 0.29], [11.74, 10.68, 7.84], [5.52, 12.36, 13.37]]}}, "density": {"method": "The volume that VASP's r²SCAN+rVV10 gave after the learned potential's quench.", "known_error": "It was about 4% under the measured density in 32 chalcogenide glasses and films.", "g_per_cm3": 3.7}, "thermal_conductivity": {"method": "Calculated by the harmonic theory of Allen and Feldman, in r²SCAN+rVV10 without spin, by our plane-wave PAW DFT code. That relaxed the cell's atoms again at its volume, to 0.003 eV/Å, and found its force constants by perturbation theory, at 300 eV and Γ. They were interpolated to 4×4×4 wavevectors, with the long-ranged forces of the Born charges. A mode's diffusivity sums its couplings to the others by the heat flux, and we gave that sum's delta function a Gaussian's standard deviation of 0.51 meV, which is four spacings of the lower half of the modes. The modes have Bose–Einstein statistics, and the structure is frozen at every temperature. Anharmonicity, the long free paths of sound waves, any electrons' heat and a film's interfaces are left out.", "known_error": "It usually reads low, and it failed its check on changes. For about 35 chalcogenide glasses and films at room temperature, it gave a median of about 0.75 of the measured value, and 0.6 to 1.15 for eight in ten. Most bulk selenides read about 0.7, as did Ge₂Sb₂Te₅, the best-measured film, while one laboratory's films and two Te-rich glasses mostly read high. It followed the changes among bulk Ge–Ga–Se glasses, but among like tellurides it did worse than assuming none. Other temperatures are unchecked, and many such glasses soften or crystallise below 600 K.", "at_300_k_w_per_m_k": 0.138, "along_x_y_and_z_at_300_k_w_per_m_k": [0.117, 0.132, 0.165], "by_temperature_w_per_m_k": {"100 K": 0.117, "150 K": 0.127, "200 K": 0.133, "250 K": 0.136, "300 K": 0.138, "400 K": 0.14, "500 K": 0.141, "600 K": 0.142}}, "dielectric_response": {"method": "Perturbation theory in r²SCAN+rVV10 by our DFT code, on one shifted k-point, with the ions' part from the harmonic modes at Γ. One soft mode can dominate that part in a cell.", "known_error": "These weren't checked against measurements, and defect levels in a quenched cell's gap can inflate them. In 99 chalcogenide cells the electronic constant was a median 6% above that of a method in VASP, and the static one 9%. In this cell, the program warned that the k-points may be too few for this response.", "electronic_dielectric_constant": 6.5, "static_dielectric_constant": 9.54, "mean_born_charges_e": {"Ge": 2.55, "S": -1.51, "Se": -1.0, "Te": 0.02}}, "run_times": ["r²SCAN+rVV10 relaxation, perturbation theory with a field and Allen–Feldman sums in our DFT code (100 atoms): 769 s on 16 vCPUs (AMD EPYC)."]}